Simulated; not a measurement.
{"formula": "YScO2Se", "space_group": "P2_1/m", "property": "point defect", "of": {"defect": "F on O's site", "site": ["O", "2e", 0.9691, 0.25, 0.1038]}, "method": {"name": "HSE06 supercell at one k-point, with the atoms held where r²SCAN left them after a search in PBEsol, and corrected for its size", "program": "VASP 6.6.1, with our DFT code for the band gap and the permittivities, and pydefect 0.10.1 for the correction"}, "notes": ["Charges from +1 to −1 were calculated, in a supercell of 60 atoms whose images lie 10.1 Å apart. There, at one mean-value k-point, away from Γ, VASP relaxed eleven defect structures with PBEsol, and then, with r²SCAN, the best at each charge that the defect held. A relaxation stops, often at its first step in the second functional, once it is predicted to gain under 4 meV more in the first or 8 meV in the second, and that gain is counted. One that runs out of steps may have up to 50 meV left. The size correction (after Kumagai and Oba) uses a static permittivity of 11 to 21 by axis. Of two sites it is on the one that is lowest at a charge of +1, by 0.20 eV in PBEsol. Its other charges were started only there, and on another site its levels may differ.", "Only the nearest neighbours are listed, so longer bonds may be left out.", "The remaining notes are on the crystal's structure and ground state.", "The gap in r²SCAN is typically 20 to 30% too narrow, by our tests."], "caution": "Some of these results are doubtful; see the notes after them.", "values": {"host_band_gap_eV": 3.25, "stable_charges": [1, 0], "further_charges_may_be_stable": true, "transition_levels": [{"charges": "+1/0", "above_valence_band_eV": null, "below_conduction_band_eV": null}]}, "structure": {"cell": {"a": 6.378, "b": 3.935, "c": 7.322, "beta": 110.66}, "sites": [["Y", "2e", 0.1879, 0.25, 0.4343], ["Sc", "2e", 0.1562, 0.25, 0.9269], ["O", "2e", 0.9691, 0.25, 0.1038], ["O", "2e", 0.9861, 0.25, 0.6333], ["Se", "2e", 0.5328, 0.25, 0.2551]], "relaxed_in": "r²SCAN", "starting_structure": "a calculated one from the Alexandria database"}, "ground_state": {"method": "r²SCAN", "program": "our DFT code", "energy_above_hull_meV_per_atom": 5, "magnetic_order": "none"}, "notes_on_the_results": {"notes": ["VASP then ran HSE06 on two of the defect's structures and on the perfect cell, with the atoms held. Those are the states that were stable in r²SCAN or might become so, and the hybrid hasn't tested any other charge. The valence-band top is the perfect cell's highest level, moved by r²SCAN's step from its k-point to the true top, and the gap of 3.2 eV is HSE06's by our DFT code.", "As the Fermi level rises through the gap, the defect's charge goes from +1 to 0. (+1/0) isn't settled: at a charge of 0, the study in r²SCAN, with self-interaction taken out, traps its electron, and the hybrid binds it less than that study does, and by under 0.6 eV if at all, on a structure from that study. It isn't known whether the defect can turn negative.", "Counting from the valence-band top, the study from r²SCAN's energies, in the same gap, has (+1/0) at 2.88 eV. That study's energy at a charge of 0 isn't plain r²SCAN's, whose self-interaction tends to spread a carrier. The trapped electron's energy is taken from its orbital, as calculated in the same structure without that carrier.", "At a charge of +1, it has 3 Sc at 2.24 Å, 1 Y at 2.48 Å and 4 O at 2.55 to 2.67 Å, where O had 3 Sc at 2.05 to 2.11 Å, 1 Y at 2.33 Å and 4 O at 2.60 to 2.70 Å.", "With self-interaction taken out, the study in r²SCAN traps an electron 0.37 eV from the conduction-band bottom, at a charge of 0. Methods can differ by half an eV or more on such a carrier, even on one structure.", "At a charge of −1 the extra electrons spread widely from each of the search's usual starting structures that settled in PBEsol, whose conduction band lies too low. So four distorted starting structures were relaxed again at a k-point where that band lies 0.41 eV higher. None gave a settled structure with those electrons localised in the gap. A DX centre isn't ruled out.", "These further numbers aren't settled. A state at a charge of 0 isn't counted, since a carrier is bound less than in r²SCAN with its self-interaction taken out. If it is counted, then by HSE06's own states, at +1 and 0, (+1/0) lies 0.06 eV below the conduction-band bottom. The energy of so spread an electron depends on the cell. At its one k-point, the perfect crystal's lowest empty level lies 0.13 eV above the conduction-band bottom, and the electron gains up to 0.13 eV by exchange with itself.", "No starting structure put a second electron into the first one's distortion, so a state with two may lie lower than any here, which would deepen its level or add one.", "HSE06 often makes so wide a gap too narrow, by a few tenths of an eV or, in the widest, by over 2 eV, so levels may lie further from one edge or both than is given, and one just inside the true gap may be missed."], "on_the_method": {"known_error": "Twenty donors' levels were 0.13 eV from measured ones on average, but the eight deeper than 0.1 eV were 0.3 off and the worst 1.2."}}, "run_times": {"this_property": ["Our DFT code, r²SCAN single point (10 atoms, 54 k-points): 9 s on 4 vCPUs (AMD EPYC).", "Our DFT code, HSE06 single point with band energies (10 atoms, 54 k-points, bands at 3 k-points): 46 s on 16 vCPUs (AMD EPYC).", "Our DFT code, r²SCAN single point with band energies (10 atoms, 120 k-points, bands at 4 k-points): 12 s on 4 vCPUs (AMD EPYC).", "Our DFT code, r²SCAN DFPT Γ-point phonons, permittivity and Born charges with their ground state (10 atoms, 54 k-points, further k-points of its own for the field's response): 26 s on 16 vCPUs (AMD EPYC).", "pydefect, finite-size charge corrections, 15 runs: 2 to 5 s each on 4 vCPUs (AMD EPYC), summing to 37 s.", "Its runs, timed or not, include those on the perfect crystal, and the semilocal search for the defect's structures."]}}